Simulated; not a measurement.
{"formula": "SrAu2S2", "space_group": "I4_1/amd", "property": "Bader charges", "method": {"name": "r²SCAN+rVV10, with Bader's analysis of the density", "program": "our DFT code", "known_error": "In our tests on over 100 crystals, our DFT code's and VASP's mean charges of an element differed by 0.01 e in the median, and by about 0.3 e at most, in perchlorates, where our DFT code's match a calculation with all the electrons."}, "notes": ["A Bader charge is not an oxidation state: in a salt it's usually smaller, and in an alloy it also counts how the atoms share the space.", "Our own script averages the atoms' charges, and gives any maximum of the density on a bond between two like atoms of a non-metal or metalloid to those atoms.", "The values leave out spin–orbit coupling.", "The remaining notes are on the crystal's structure and ground state.", "The gap in r²SCAN+rVV10 is typically 20 to 30% too narrow, by our tests.", "With spin–orbit coupling a gap in r²SCAN+rVV10 is usually too narrow, so it needn't be nearer the real one than the gap without."], "structure": {"origin_choice": 2, "cell": {"a": 6.139, "c": 12.59}, "sites": [["Sr", "4a", 0, 0.75, 0.125], ["Au", "8d", 0, 0, 0.5], ["S", "8e", 0, 0.25, 0.1123]], "relaxed_in": "r²SCAN+rVV10", "starting_structure": "a calculated one, made by putting other elements into a structure from the Materials Project or the Crystallography Open Database and relaxing it with the learned potential PET-OMat"}, "values": {"mean_charges_e": {"Sr": 1.57, "Au": 0.06, "S": -0.84}, "mean_basin_volumes_Å3": {"Sr": 18.7, "Au": 25.2, "S": 24.7}}, "ground_state": {"method": "r²SCAN+rVV10", "program": "our DFT code", "energy_above_hull_meV_per_atom": 6, "magnetic_order": "none"}, "run_times": {"this_property": ["Our DFT code, r²SCAN+rVV10 single point with Bader charges (10 atoms, 144 k-points): 21 s on 4 vCPUs (AMD EPYC)."]}}